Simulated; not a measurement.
{"formula": "Mg3Ga2", "space_group": "P4/mbm", "property": "relaxed structure and formation energy", "method": {"name": "r²SCAN", "program": "dft", "known_error": "On alloys and other crystals with few anions or none in our tests, it missed measured formation enthalpies by 0.05 eV per atom and volumes by 1.5% on average. Its competing phases and elements may have used any of our builds. Put on one zero, their energies agreed within 0.13 meV per atom in nine of ten, but about one magnetic run in fifty ended in another state."}, "notes": ["The hull is built from a list of measured and predicted phases of these elements, in the same method. Most of those were relaxed by a learned potential and then loosely by DFT, which in a few left the potential's cell as it was.", "The states at the Fermi level are averaged over about 0.1 eV.", "A label such as Mg1 counts that element's sites, in the structure's order.", "The formation energy is relative to hcp Mg and α-Ga.", "Our list of phases has no other structure of this formula, so none was compared."], "values": {"formation_energy_eV_per_atom": -0.124, "energy_above_hull_meV_per_atom": 37, "cohesive_energy_eV_per_atom": 2.29, "band_gap_eV": 0.0, "states_at_fermi_level_per_eV_per_atom": 0.36, "unenhanced_sommerfeld_coefficient_mJ_per_K2_per_mol_of_atoms": 0.84, "density_g_per_cm3": 3.56, "volume_Å3_per_atom": 19.84, "magnetic_order": "none", "dimensions_of_bonding": 3, "is_polar": false, "nearest_neighbours_Å": {"Ga–Ga": 2.59, "Mg–Ga": 2.78}, "neighbours": {"Mg1": "4 Ga at 2.90 Å and 10 Mg (8 at 3.28 and 2 at 3.70 Å)", "Mg2": "6 Ga (2 at 2.78 and 4 at 2.89 Å) and 4 Mg at 3.28 Å", "Ga": "1 Ga at 2.59 Å and 8 Mg (2 at 2.78, 4 at 2.89 and 2 at 2.90 Å)"}, "lowest_mixture_of_other_formulas": [{"formula": "Mg2Ga", "space_group": "P-62c", "share_of_atoms": 0.6, "formation_energy_eV_per_atom": -0.154, "structure_is_from": "the Materials Project"}, {"formula": "MgGa", "space_group": "Cmcm", "share_of_atoms": 0.4, "formation_energy_eV_per_atom": -0.173, "structure_is_by_analogy": true}], "energy_above_that_mixture_meV_per_atom": 37}, "structure": {"cell": {"a": 7.327, "c": 3.696}, "sites": [["Mg", "2a", 0, 0, 0], ["Mg", "4h", 0.1741, 0.6741, 0.5], ["Ga", "4g", 0.3749, 0.8749, 0]], "relaxed_in": "r²SCAN", "before_relaxation": {"source": "a calculated one from the Alexandria database", "space_group": "P4/mbm", "cell": {"a": 7.737, "c": 3.407}, "sites": [["Mg", "2a", 0, 0, 0], ["Mg", "4h", 0.1752, 0.6752, 0.5], ["Ga", "4g", 0.377, 0.877, 0]]}}, "notes_on_the_results": {"notes": ["DFT reaches this structure both by itself and after a learned potential has taken the relaxation's first steps. No distortion of lower symmetry was looked for, except any that an order of spins or orbitals brings, so the crystal may be unstable against one.", "The relaxed crystal is itself among the listed phases, one from Alexandria.", "No moments survive from a start with parallel spins."]}, "run_times": {"relaxation_and_ground_state": ["The learned potential PET-MAD, first guess at the structure, which DFT may not use (10 atoms): 13 s on 4 vCPUs (Intel Xeon).", "r²SCAN single point, 5 runs (10 atoms): from 9 s (160 k-points, light settings) to 13 s (160 k-points, spin-polarised, light settings) on 4 vCPUs (AMD EPYC), summing to 57 s.", "r²SCAN relaxation, 5 runs (10 atoms): from 10 s (72 k-points, 5 steps) to 26 s (192 k-points, 10 steps) on 4 vCPUs (AMD EPYC), summing to 82 s.", "r²SCAN relaxation (10 atoms, 448 k-points, 5 steps): 9 s on 16 vCPUs (AMD EPYC).", "r²SCAN single point with band energies (10 atoms, 216 k-points, bands at 138 k-points): 10 s on 16 vCPUs (AMD EPYC).", "Together these used 15 vCPU-minutes."]}}